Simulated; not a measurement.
{"formula": "LiScPd2", "space_group": "P4/mmm", "property": "plasma frequency and Fermi velocity", "method": {"name": "r²SCAN", "program": "The DFT code and BoltzTraP2 26.3.1", "known_error": "In our tests on 28 metals, its plasma frequencies missed the measured ones by 13% in the median and were mostly too high, most of all in the magnets Fe and FeSn, at 1.7 and 2.6 times the measured."}, "notes": ["BoltzTraP2 interpolated the bands from 720 irreducible k-points. The sums over the Fermi surface are at 300 K, without spin–orbit coupling. The plasma frequency is Drude's, unscreened. All electrons are taken to have one mean free path λ, which isn't calculated. Correlations that make electrons heavier are left out."], "caution": "The crystal's structure or ground state is in some doubt; see the notes after the results.", "values": {"plasma_frequency_eV": 5.15, "rms_fermi_velocity_1e5_m_per_s": 7.04, "resistivity_times_mean_free_path_1e-16_ohm_m2": 14.0, "lowest_plasma_frequency_eV": 4.85, "highest_plasma_frequency_eV": 5.72, "resistivity_times_mean_free_path_along_best_axis_1e-16_ohm_m2": 10.8, "resistivity_times_mean_free_path_along_worst_axis_1e-16_ohm_m2": 16.4}, "structure": {"cell": {"a": 3.256, "c": 5.884}, "sites": [["Li", "1a", 0, 0, 0], ["Sc", "1b", 0, 0, 0.5], ["Pd", "2h", 0.5, 0.5, 0.2384]], "relaxed_in": "r²SCAN", "starting_structure": "a calculated one from the Alexandria database"}, "ground_state": {"method": "r²SCAN", "program": "dft", "energy_above_hull_meV_per_atom": 0, "magnetic_order": "none"}, "notes_on_the_results": {"notes": ["The plasma frequency is 4.85 eV in the ab plane and 5.72 along c, with a root mean square of 5.15. On their own k-mesh, these sums have 0.32 states per eV and atom at the Fermi level.", "The resistivity times λ is 16.4 × 10⁻¹⁶ Ω m² in the ab plane and 10.8 along c, with a harmonic mean of 14.0.", "The remaining notes are on the crystal's structure and ground state.", "Learned potentials relaxed some other structures of this formula and put them higher, and DFT didn't calculate them, so one may still be lower."]}, "run_times": {"this_property": ["r²SCAN single point with band energies, 5 runs (4 atoms, 720 k-points): from 10 s (bands at 126 k-points) to 19 s (bands at 720 k-points) on 4 vCPUs (Intel Xeon), summing to 68 s.", "BoltzTraP2, band interpolation and Boltzmann transport, 3 runs (4 atoms, 4 bands): from 6 s (126 irreducible k-points) to 14 s (720 irreducible k-points) on 4 vCPUs (AMD EPYC), summing to 28 s.", "Together these used 6.4 vCPU-minutes."]}}